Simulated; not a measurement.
{"formula": "Sr2SnO4", "space_group": "I4/mmm", "property": "Bader charges", "method": {"name": "r²SCAN, with Bader's analysis of the density", "program": "our DFT code", "known_error": "In our tests on over 100 crystals, our DFT code's and VASP's mean charges of an element differed by 0.01 e in the median, and by about 0.3 e at most, in perchlorates, where our DFT code's match a calculation with all the electrons."}, "notes": ["A Bader charge is not an oxidation state: in a salt it's usually smaller, and in an alloy it also counts how the atoms share the space.", "Our own script averages the atoms' charges, and gives any maximum of the density on a bond between two like atoms of a non-metal or metalloid to those atoms.", "The values leave out spin–orbit coupling.", "The remaining notes are on the crystal's structure and ground state.", "The gap in r²SCAN is typically 20 to 30% too narrow, by our tests."], "structure": {"cell": {"a": 4.057, "c": 12.623}, "sites": [["Sr", "4e", 0, 0, 0.3537], ["Sn", "2a", 0, 0, 0], ["O", "4c", 0, 0.5, 0], ["O", "4e", 0, 0, 0.1633]], "relaxed_in": "r²SCAN", "starting_structure": "a calculated one from the Materials Project"}, "values": {"mean_charges_e": {"Sr": 1.6, "Sn": 2.57, "O": -1.44}, "mean_basin_volumes_Å3": {"Sr": 17.2, "Sn": 9.2, "O": 15.1}}, "ground_state": {"method": "r²SCAN", "program": "our DFT code", "energy_above_hull_meV_per_atom": 6, "magnetic_order": "none"}, "notes_on_the_results": {"notes": ["The remaining notes are on the crystal's structure and ground state.", "The crystal lies 6 meV per atom above another structure of this formula, one from the Materials Project in space group P4_2/ncm."]}, "run_times": {"this_property": ["Our DFT code, r²SCAN single point with Bader charges (7 atoms, 400 k-points): 3 s on 4 vCPUs (AMD EPYC)."]}}